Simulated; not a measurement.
{"material": "amorphous SiO₂/largely crystalline HfO₂ with an oxide layer of Mg, at 3.6×10¹⁴ cations/cm²", "family": "thinner and thicker dipole layers between amorphous silica and largely crystalline hafnia", "design": {"dopant": "Mg", "codopant": null, "share": 50, "cations": 4}, "added_cations_1e14_per_cm2": {"Mg": 3.63}, "method": "Learned potentials made this structure. NEP89 quenched the two films, and PET-MAD relaxed them, and then, with every mass set to 25 u, melted the middle of the stack at 5000 K, held it at 3200 K for 4.5 ps, cooled it to 1400 K in 9 ps and then to 100 K, and relaxed it. r²SCAN at 500 eV (PAW, Γ point, dipole correction) then relaxed it for up to 12 steps, towards 0.12 eV/Å. Atoms tagged 0 stayed where the potentials put them, and those tagged 2 moved as one body. The undoped stacks' and crystalline oxides' values were calculated beforehand in the DFT code, with the same PAW files. A threshold shift is the vacuum step of a blank, which is the same stack with a layer of HfO₂, less this stack's. The blank's layer has as many cations as this one. What HSE06 adds to the blank is taken from a blank with eight. No cell was tested for whether bonds still join the silica to the hafnia.", "check_against_measurements": "At this dose the method failed its check. With La, Al and Y, mean shifts from the blank were 0.165 V off, where predicting no shift gives 0.166, though the three came out in the measured order. From the stack with no layer, which wasn't the check's zero, they were 0.05 V off. The measured values were interpolated or scaled from other doses, and the other elements and quantities are unchecked at this one. Measured with Mg alone, in other stacks: −0.2 V (Ritzenthaler et al., ICICDT 2015) and −0.5 V (Sato et al., VLSI Symposium 2008), both at unknown doses.", "limits": "There is no silicon channel, gate metal or fixed charge, and the layer was put at the interface by hand. The potentials have no explicit long-range electrostatics. PET-MAD's energies favour large dipoles more than r²SCAN's do, so it probably exaggerates differences between layers. The slab's free faces can set its gap. The melt's height is fixed by an assumed volume for each oxide, which the added thickness mostly repeats.", "note": "This is one small glass. Its step scatters from glass to glass by 0.6 to 1.2 V, depending on the layer, so only the mean of many is a prediction. A state's shares are as the DFT code divides it among the atoms, and another division would give other shares.", "zero_of_the_shifts": "The blank only adds HfO₂ to HfO₂, which should shift nothing, yet its vacuum step lies 0.21 ± 0.05 V from that of the stack with no layer, for an unknown cause. So the zero of these shifts is unsure by about that much, and those from the blank were mostly more negative than the measured ones.", "threshold_shift_of_all_cells_V": {"mean": -0.235, "standard_error": 0.078, "cells": 127, "mean_from_the_stack_with_no_layer": -0.021}, "r2SCAN": {"vacuum_step_hafnia_less_silica_eV": -1.158, "slab_gap_eV": 3.984, "highest_filled_state_shares": {"O": 0.94, "Si": 0.04, "Hf": 0.0, "Mg": 0.02}, "lowest_empty_state_shares": {"O": 0.39, "Si": 0.0, "Hf": 0.6, "Mg": 0.0}, "threshold_shift_V": 0.17, "largest_force_left_eV_per_angstrom": 0.065, "dopants": {"Mg": {"effective_coordination_number": 3.69, "oxygen_bond_angstrom": 1.998, "share_of_its_oxygens_on_Si": 0.92, "share_of_its_oxygens_on_Hf": 0.33}}, "Si_O_Si_bridges": 43, "oxygens_on_one_Si": 10, "O_O_bonds": 0}, "structure_from_the_learned_potentials": {"cell_angstrom": [10.5, 10.5, 27.0], "elements": "O O O O O O Si O O O O Si O Si O O O O O O Si Si O O O Si O O Si Si O O Si O O O Si Si O O O Si O Si O Si O O O O O Si Si Si O O Si Si O Si O Si O Si O O O Si O O O Si O O O Hf O O O Hf Hf Hf O O O Hf Hf O O O O O O O O O O O Hf O O Hf O Hf O Hf O O Hf Hf O O Hf O O Hf Hf Hf O O O O O Hf Hf Hf O O O O O O Hf O O O Hf Hf O O Hf Hf O O Mg O Mg Mg O Mg O O", "tags": "10001101011011010100010001101011110100110100101110011000110110110010001012112222121121221212222111111221211221212112211222212111121221121112221211111111", "positions_angstrom": [[0.946, 7.813, 12.385], [0.661, 9.747, 8.013], [6.392, 0.08, 5.748], [7.056, 6.276, 7.638], [9.292, 9.194, 12.614], [6.593, 4.206, 9.271], [3.548, 4.322, 8.26], [0.25, 0.272, 14.261], [1.014, 5.761, 5.39], [2.051, 7.907, 8.759], [8.711, 6.961, 12.051], [2.032, 4.522, 5.689], [3.185, 7.27, 11.15], [6.835, 9.514, 9.74], [0.21, 8.219, 5.895], [8.922, 2.075, 9.337], [8.786, 9.761, 6.738], [3.738, 5.162, 9.689], [6.623, 9.384, 8.163], [3.448, 2.837, 8.907], [7.683, 5.137, 8.569], [2.295, 8.492, 11.753], [4.848, 4.446, 7.291], [6.923, 8.059, 5.813], [3.56, 4.6, 5.037], [0.714, 7.005, 9.159], [4.723, 2.516, 11.474], [0.083, 6.417, 7.802], [1.925, 9.535, 9.023], [8.781, 2.547, 7.763], [6.831, 8.072, 10.478], [2.721, 4.94, 12.203], [4.68, 9.672, 13.413], [5.718, 8.474, 13.52], [0.452, 0.403, 5.635], [1.338, 5.09, 14.611], [10.4, 6.648, 6.192], [6.131, 1.59, 6.316], [1.244, 5.774, 10.086], [1.796, 9.591, 10.652], [1.228, 3.154, 5.24], [2.744, 4.715, 13.87], [7.602, 1.926, 6.875], [0.953, 1.858, 6.201], [10.218, 7.911, 10.113], [5.069, 4.354, 5.684], [8.359, 5.953, 9.805], [5.642, 0.071, 10.142], [7.173, 1.91, 11.247], [2.431, 1.623, 6.811], [10.278, 2.245, 7.255], [9.428, 0.191, 13.361], [8.54, 1.25, 10.675], [3.51, 1.493, 8.003], [5.62, 2.829, 5.364], [5.017, 1.381, 7.469], [7.486, 6.641, 10.992], [5.701, 1.256, 11.255], [8.871, 6.285, 5.705], [2.684, 5.765, 10.83], [9.486, 1.169, 12.007], [7.275, 6.494, 6.046], [6.283, 5.82, 11.721], [9.953, 7.973, 11.74], [2.263, 4.556, 7.301], [8.531, 4.134, 7.631], [8.232, 10.231, 10.162], [10.399, 9.663, 6.568], [6.222, 5.468, 5.292], [3.064, 0.186, 8.812], [4.114, 0.181, 14.543], [7.186, 9.444, 6.627], [2.371, 6.51, 16.521], [4.086, 10.297, 21.95], [2.34, 9.378, 16.204], [9.366, 8.202, 17.819], [9.322, 2.651, 19.949], [7.582, 7.857, 21.905], [7.588, 10.3, 21.953], [5.833, 3.898, 21.533], [5.706, 2.802, 17.749], [7.585, 1.24, 20.428], [9.27, 9.477, 16.214], [7.588, 1.853, 18.163], [4.084, 2.604, 21.9], [0.598, 0.097, 16.28], [4.088, 6.484, 20.427], [9.335, 0.12, 20.139], [3.846, 3.919, 17.541], [4.083, 5.048, 21.958], [0.531, 6.726, 18.28], [2.328, 2.644, 19.948], [0.588, 5.044, 21.963], [9.33, 7.898, 19.947], [5.837, 0.121, 20.136], [9.044, 4.404, 16.629], [3.158, 3.225, 14.176], [5.741, 6.974, 16.317], [2.312, 2.636, 17.856], [7.615, 6.817, 18.177], [0.834, 3.953, 17.565], [5.838, 9.15, 21.525], [5.831, 2.648, 19.945], [4.261, 5.654, 16.573], [7.583, 5.049, 21.962], [9.487, 2.796, 17.77], [7.421, 6.527, 14.439], [0.578, 2.602, 21.903], [9.332, 3.899, 21.537], [5.895, 8.272, 17.855], [5.837, 5.369, 20.143], [4.101, 1.46, 18.288], [7.585, 6.488, 20.433], [4.075, 9.232, 18.057], [5.914, 9.6, 16.277], [2.339, 9.146, 21.526], [0.589, 6.482, 20.43], [7.635, 0.273, 16.429], [4.158, 6.716, 18.33], [2.344, 7.893, 19.941], [7.578, 2.606, 21.906], [4.092, 7.855, 21.898], [9.336, 5.372, 20.15], [2.303, 8.089, 17.815], [4.085, 1.235, 20.425], [0.507, 5.577, 16.399], [0.593, 9.279, 17.977], [7.633, 9.446, 18.091], [0.564, 1.48, 18.303], [0.594, 7.852, 21.897], [5.793, 1.57, 16.26], [2.337, 5.366, 20.14], [9.336, 9.151, 21.53], [2.303, 1.395, 16.339], [9.49, 6.901, 16.208], [0.586, 10.293, 21.956], [7.628, 5.871, 16.264], [4.049, 0.128, 16.549], [6.175, 4.469, 16.733], [2.333, 0.118, 20.137], [0.584, 1.234, 20.43], [2.334, 3.898, 21.533], [3.268, 9.212, 12.769], [5.838, 7.897, 19.941], [4.116, 1.87, 13.409], [8.024, 0.077, 14.239], [7.716, 8.456, 13.908], [5.651, 6.486, 13.555], [9.402, 1.506, 16.316], [5.474, 4.238, 10.746], [5.387, 0.416, 12.602], [4.024, 5.663, 14.432]]}, "structure_after_r2SCAN": {"cell_angstrom": [10.5, 10.5, 27.0], "elements": "O O O O O O Si O O O O Si O Si O O O O O O Si Si O O O Si O O Si Si O O Si O O O Si Si O O O Si O Si O Si O O O O O Si Si Si O O Si Si O Si O Si O Si O O O Si O O O Si O O O Hf O O O Hf Hf Hf O O O Hf Hf O O O O O O O O O O O Hf O O Hf O Hf O Hf O O Hf Hf O O Hf O O Hf Hf Hf O O O O O Hf Hf Hf O O O O O O Hf O O O Hf Hf O O Hf Hf O O Mg O Mg Mg O Mg O O", "tags": "10001101011011010100010001101011110100110100101110011000110110110010001012112222121121221212222111111221211221212112211222212111121221121112221211111111", "positions_angstrom": [[1.042, 7.853, 12.378], [0.661, 9.747, 8.013], [6.392, 0.08, 5.748], [7.056, 6.276, 7.638], [9.436, 9.293, 12.584], [6.601, 4.216, 9.284], [3.548, 4.322, 8.26], [0.452, 0.444, 14.151], [1.014, 5.761, 5.39], [2.084, 7.92, 8.722], [8.815, 7.033, 12.002], [2.032, 4.522, 5.689], [3.258, 7.365, 11.084], [6.874, 9.563, 9.732], [0.21, 8.219, 5.895], [8.966, 2.118, 9.323], [8.786, 9.761, 6.738], [3.774, 5.208, 9.645], [6.623, 9.384, 8.163], [3.448, 2.837, 8.907], [7.683, 5.137, 8.569], [2.37, 8.565, 11.73], [4.848, 4.446, 7.291], [6.923, 8.059, 5.813], [3.56, 4.6, 5.037], [0.75, 7.021, 9.137], [4.798, 2.588, 11.439], [0.083, 6.417, 7.802], [1.929, 9.538, 9.006], [8.781, 2.547, 7.763], [6.888, 8.128, 10.482], [2.898, 5.046, 12.164], [4.759, 9.81, 13.361], [5.8, 8.618, 13.508], [0.452, 0.403, 5.635], [1.535, 5.306, 14.547], [10.4, 6.648, 6.192], [6.131, 1.59, 6.316], [1.299, 5.816, 10.09], [1.791, 9.621, 10.631], [1.228, 3.154, 5.24], [2.942, 4.904, 13.834], [7.602, 1.926, 6.875], [0.953, 1.858, 6.201], [10.282, 7.952, 10.088], [5.069, 4.354, 5.684], [8.394, 5.976, 9.774], [5.697, 0.143, 10.117], [7.263, 1.976, 11.242], [2.431, 1.623, 6.811], [10.278, 2.245, 7.255], [9.615, 0.317, 13.285], [8.607, 1.298, 10.652], [3.51, 1.493, 8.003], [5.62, 2.829, 5.364], [5.017, 1.381, 7.469], [7.575, 6.704, 10.972], [5.789, 1.34, 11.215], [8.871, 6.285, 5.705], [2.761, 5.853, 10.789], [9.629, 1.256, 11.917], [7.275, 6.494, 6.046], [6.39, 5.886, 11.726], [10.053, 8.039, 11.72], [2.263, 4.556, 7.301], [8.531, 4.134, 7.631], [8.274, 10.281, 10.146], [10.399, 9.663, 6.568], [6.222, 5.468, 5.292], [3.064, 0.186, 8.812], [4.206, 0.359, 14.461], [7.186, 9.444, 6.627], [2.588, 6.814, 16.419], [4.321, 10.656, 21.846], [2.558, 9.66, 16.116], [9.596, 8.524, 17.727], [9.557, 3.01, 19.845], [7.817, 8.216, 21.801], [7.823, 10.659, 21.849], [6.068, 4.257, 21.429], [5.925, 3.107, 17.629], [7.82, 1.599, 20.324], [9.5, 9.812, 16.156], [7.816, 2.162, 18.04], [4.318, 2.964, 21.796], [0.828, 0.388, 16.183], [4.323, 6.844, 20.323], [9.57, 0.48, 20.035], [4.07, 4.222, 17.425], [4.318, 5.407, 21.854], [0.759, 7.05, 18.178], [2.563, 3.003, 19.844], [0.823, 5.403, 21.858], [9.565, 8.257, 19.843], [6.072, 0.481, 20.032], [9.269, 4.728, 16.559], [3.401, 3.436, 14.174], [5.958, 7.276, 16.226], [2.537, 2.946, 17.747], [7.842, 7.144, 18.085], [1.065, 4.256, 17.431], [6.073, 9.509, 21.421], [6.066, 3.007, 19.841], [4.476, 5.961, 16.491], [7.818, 5.408, 21.858], [9.725, 3.105, 17.654], [7.614, 6.776, 14.366], [0.813, 2.961, 21.799], [9.567, 4.258, 21.433], [6.118, 8.588, 17.75], [6.072, 5.728, 20.039], [4.33, 1.783, 18.183], [7.82, 6.847, 20.329], [4.303, 9.556, 17.958], [6.147, 9.907, 16.164], [2.574, 9.506, 21.421], [0.824, 6.841, 20.326], [7.864, 0.59, 16.353], [4.375, 7.045, 18.229], [2.579, 8.253, 19.837], [7.813, 2.965, 21.801], [4.327, 8.214, 21.794], [9.571, 5.731, 20.046], [2.529, 8.395, 17.713], [4.32, 1.595, 20.321], [0.718, 5.892, 16.303], [0.825, 9.602, 17.887], [7.85, 9.774, 17.995], [0.792, 1.806, 18.204], [0.828, 8.212, 21.793], [5.993, 1.884, 16.13], [2.572, 5.725, 20.036], [9.571, 9.51, 21.426], [2.526, 1.687, 16.243], [9.705, 7.229, 16.106], [0.821, 10.652, 21.852], [7.851, 6.168, 16.193], [4.27, 0.43, 16.464], [6.398, 4.776, 16.642], [2.568, 0.477, 20.032], [0.819, 1.593, 20.326], [2.569, 4.257, 21.429], [3.36, 9.337, 12.696], [6.073, 8.256, 19.837], [4.242, 2.033, 13.356], [8.215, 0.275, 14.162], [7.788, 8.714, 13.871], [5.833, 6.645, 13.515], [9.643, 1.837, 16.187], [5.519, 4.33, 10.781], [5.54, 0.511, 12.572], [4.202, 5.882, 14.37]]}, "run_times": ["melt and quench of 2 cells with the learned potential PET-MAD, 64 runs (152 atoms): 2,771 to 5,399 s each on 4 vCPUs (AMD EPYC, Intel Xeon).", "r²SCAN relaxation, 128 runs (152 atoms): 72 to 537 s each on 16 vCPUs (AMD EPYC, Intel Xeon).", "HSE06 single point, 4 runs (152 atoms): 340 to 747 s each on 16 vCPUs (AMD EPYC, Intel Xeon)."]}